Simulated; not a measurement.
{"formula": "ScInS2", "space_group": "R3m", "property": "dielectric response", "method": {"name": "r²SCAN perturbation theory, at 0 K", "program": "dft", "known_error": "In our tests against measurements, in r²SCAN, electronic permittivities over 5, in transition metals' compounds, were typically 16% too high (12 crystals), and static ones over 40 were from 6 to 130% too high, the largest worst (8, mostly measured at room temperature)."}, "notes": ["In our tests on crystals that have gaps under 1.5 eV and no Pb or Bi, the electronic permittivity was up to 40% off.", "The indices and the reflectance, at normal incidence, hold well below the gap and above the vibrations, and the polarisability is by Clausius and Mossotti's relation. A single permittivity is a mean over directions, and the single index and the reflectance follow from the mean electronic permittivity. The principal indices are listed lowest first, and the birefringence is their spread.", "Tensors have x along a and y in the plane of a and b, and a Born tensor is that of the atom at its site's listed position, with a row for each direction of the field. An element's sites are numbered in the structure's order.", "The listed frequencies are harmonic, at Γ and transverse, with each degenerate set given once. Stability away from Γ wasn't calculated.", "The static permittivity is for a cell that keeps its shape, so it leaves out any part from a piezoelectric strain."], "caution": "The crystal's structure or ground state is in some doubt; see the notes after the results.", "structure": {"cell": {"a": 3.733, "c": 22.582}, "sites": [["Sc", "3a", 0, 0, 0], ["In", "3a", 0, 0, 0.1703], ["S", "3a", 0, 0, 0.396], ["S", "3a", 0, 0, 0.6016]], "relaxed_in": "r²SCAN", "starting_structure": "a calculated one from the Alexandria database"}, "values": {"static_permittivity": 74.5, "electronic_permittivity": 10.0, "ionic_permittivity": 64.5, "refractive_index": 3.17, "principal_refractive_indices": [3.126, 3.126, 3.246], "birefringence": 0.119, "reflectance_below_the_gap": 0.27, "electronic_polarisability_Å3_per_formula_unit": 16.3, "static_permittivity_tensor": [[43.1, 0, 0], [0, 43.1, 0], [0, 0, 137]], "electronic_permittivity_tensor": [[9.77, 0, 0], [0, 9.77, 0], [0, 0, 10.5]], "born_charges_e": [{"site": "Sc", "mean": 3.96, "tensor": [[4.38, 0, 0], [0, 4.38, 0], [0, 0, 3.13]]}, {"site": "In", "mean": 2.65, "tensor": [[1.98, 0, 0], [0, 1.98, 0], [0, 0, 3.99]]}, {"site": "S1", "mean": -3.26, "tensor": [[-3.07, 0, 0], [0, -3.07, 0], [0, 0, -3.64]]}, {"site": "S2", "mean": -3.35, "tensor": [[-3.29, 0, 0], [0, -3.29, 0], [0, 0, -3.48]]}], "infrared_active_frequencies_cm-1": [39, 50, 205, 223, 285, 314], "permittivity_that_each_adds": [14.5, 41.2, 1.77, 6.0, 0.04, 1.01], "other_optical_frequencies_cm-1": [], "highest_polar_longitudinal_frequency_cm-1": 369}, "ground_state": {"method": "r²SCAN", "program": "dft", "energy_above_hull_meV_per_atom": 57, "magnetic_order": "none"}, "notes_on_the_results": {"notes": ["Of the 64.5 that the ions add to the mean permittivity, 41.2 comes from the vibration at 50 cm⁻¹ (kinetic energy 49% S and 45% In), 14.5 from that at 39 cm⁻¹ (49% In, 29% S and 22% Sc) and 6.00 from that at 223 cm⁻¹ (52% S and 48% Sc). The polar vibrations' mean frequency, weighted by what each adds and taken over inverse squares, is 50 cm⁻¹.", "The lowest optical vibration's kinetic energy is 49% In, 29% S and 22% Sc, and the highest one's 72% Sc and 25% S.", "The remaining notes are on the crystal's structure and ground state.", "Another structure of this formula, one built by analogy with a form of TlScS₂, in space group P6_3/mmc, lies 15 meV per atom below the crystal.", "At its size, the gap in r²SCAN is typically 20 to 40% too narrow, by our tests, and can be under half the real one."]}, "run_times": {"this_property": ["r²SCAN DFPT Γ-point phonons, permittivity and Born charges with their ground state (4 atoms, 196 k-points, 784-point k-mesh for the density and further k-points of its own for the field's response): 76 s on 4 vCPUs (AMD EPYC).", "r²SCAN DFPT Γ-point phonons with their ground state (4 atoms, 722 k-points): 14 s on 16 vCPUs (AMD EPYC).", "Together these used 8.8 vCPU-minutes."]}}